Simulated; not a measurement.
{"formula": "Na2PbO2", "space_group": "Pbcn", "property": "refractive index and optical absorption", "method": {"name": "r²SCAN by independent particles, moved to HSE06's gap, without excitons, local fields, phonons or spin–orbit coupling", "program": "dft", "known_error": "In our tests on 54 crystals with direct gaps over 1.2 eV, it missed the refractive index measured below the gap by 3% on average, while Abbe numbers were about a quarter too high, and absorption near the edge was often only half the measured."}, "notes": ["If p, d or f levels of Pb form a band edge, spin–orbit coupling mixes them, which can brighten a weak or forbidden transition, though not one that parity forbids, and can shrink the spread between polarisations.", "The onsets share the error of HSE06's gap. In our tests on 150 semiconductors to which it gave 1 to 4 eV, HSE06 missed the measured gap by 0.3 eV on average, and was up to about 1 eV too narrow in ionic ones.", "The remaining notes are on the crystal's structure and ground state.", "The gap in r²SCAN is typically 20 to 30% too narrow, by our tests."], "caution": "The crystal's structure or ground state is in some doubt; see the notes after the results.", "values": {"refractive_index_at_long_wavelengths": 2.03, "electronic_permittivity": 4.12, "refractive_index_at_589_nm": 2.15, "refractive_index_at_589_nm_by_polarisation": {"along a": 2.11, "along b": 2.17, "along c": 2.17}, "birefringence_at_long_wavelengths": 0.044, "birefringence_at_589_nm": 0.061, "abbe_number": 11, "onset_of_direct_absorption_at_1_per_μm_eV": 3.51, "onset_above_band_gap_eV": 0.17, "onset_of_direct_absorption_at_10_per_μm_eV": 3.65, "direct_absorption_at_589_nm_per_μm": 0, "efficiency_of_an_ideal_solar_cell_0.5_μm_thick_by_direct_absorption_percent": 1.2}, "structure": {"cell": {"a": 16.845, "b": 6.886, "c": 5.947}, "sites": [["Na", "4c", 0, 0.1217, 0.25], ["Na", "4c", 0, 0.6275, 0.25], ["Na", "8d", 0.1351, 0.3724, 0.083], ["Pb", "8d", 0.1622, 0.1359, 0.5673], ["O", "8d", 0.0857, 0.3535, 0.4358], ["O", "8d", 0.0965, 0.1021, 0.8898]], "relaxed_in": "r²SCAN", "starting_structure": "a calculated one from the Materials Project"}, "ground_state": {"method": "r²SCAN", "program": "dft", "energy_above_hull_meV_per_atom": 0, "magnetic_order": "none"}, "notes_on_the_results": {"notes": ["Every transition is moved up by 0.54 eV, which makes the least direct gap 3.39 eV, as in HSE06. The band gap in HSE06 is 3.35 eV, and without phonons nothing is absorbed between the two.", "The transition across r²SCAN's least direct gap, at Γ, is forbidden or nearly so: its Kane energy 2|p|²/m is under 0.01 eV. The first transition at that point whose mean Kane energy is 1 eV or more lies 0.28 eV higher.", "Some polarisation reaches 1 per μm at 3.50 eV, and at 3.60 eV all of them do, a spread of 0.10 eV. By axis, it is first reached at 3.60 eV along a, 3.50 eV along b and 3.53 eV along c.", "Up to 10 eV, the mean ε₂, smoothed by 0.1 eV, has peaks of 5.7 at 4.0 eV and 4.4 at 6.3 eV.", "The remaining notes are on the crystal's structure and ground state.", "Learned potentials relaxed some other structures of this formula and put them higher, and DFT didn't calculate them, so one may still be lower."]}, "run_times": {"this_property": ["HSE06 single point with band energies (40 atoms, 18 k-points, bands at 9 k-points): 53 s on 32 vCPUs (AMD EPYC).", "r²SCAN single point with independent-particle optics (40 atoms, 24 k-points, 314 bands, k·p interpolation between the k-points): 5.8 min on 4 vCPUs (AMD EPYC).", "r²SCAN single point with independent-particle optics (40 atoms, 24 k-points, 1 k-point for the optics, 68 empty bands): 26 s on 16 vCPUs (AMD EPYC).", "Together these used 59 vCPU-minutes."]}}